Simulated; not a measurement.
{"formula": "Hf3Ti4Bi2", "space_group": "C2/m", "property": "orbital make-up of the electronic states", "method": {"name": "r²SCAN, with Löwdin's projections of the states", "program": "our DFT code", "known_error": "In our tests on 61 crystals, our DFT code and VASP agreed within 0.05 eV on a centre and 1 point on a share nine times in ten, but another choice of orbitals often changes a share by 10 to 60% of itself, and typically moves a centre by 0.1 eV, or by 0.3 for an early metal's d and 0.7 for a metal's p."}, "notes": ["Our DFT code projects the states on free atoms' orbitals, made orthogonal by Löwdin's method, and our own script averages over energy, so counts and shares are approximate.", "A shell's centre is the mean energy of the middle 80% of its filled states, over all its element's atoms, and its marks are the means around their 10% and 90% points. Its count includes its share of the bonds, so a formally empty shell has one too.", "Energies are from the Fermi level, and states are counted down to −17 eV. A shell may have gaps between its marks, so its centre is a mean and needn't be a level. Weight in a distant band can pull a mark far out, and the centre too.", "Densities of states are of both spins, and are converged to about 5%, except beside narrow peaks and in dips. Those at the Fermi level are averaged over about 0.1 eV, so beside a steep edge they take in its tail.", "The rest of the states lies in shells that aren't named, such as most elements' outer s, or in no orbital, as between the atoms. Most metals' empty p shells aren't projected on, so their neighbours' counts and shares take in part of that weight.", "These states are calculated without spin–orbit coupling, which would split Bi 6p and Hf 5d.", "The remaining notes are on the crystal's structure and ground state.", "r²SCAN can give a metal moments that are too large, or that the real one lacks, and can choose the wrong order."], "structure": {"cell": {"a": 10.504, "b": 3.75, "c": 9.973, "beta": 109.37}, "sites": [["Hf", "2a", 0, 0, 0], ["Hf", "4i", 0.35, 0, 0.4583], ["Ti", "4i", 0.0017, 0, 0.68], ["Ti", "4i", 0.3343, 0, 0.1042], ["Bi", "4i", 0.3226, 0, 0.7742]], "relaxed_in": "r²SCAN", "starting_structure": "a calculated one from the Alexandria database"}, "values": {"filled_shells": {"Hf 5d": {"electrons_per_atom": 3.2, "centre_eV": -1.73, "lower_mark_eV": -4.8, "upper_mark_eV": -0.4}, "Ti 3d": {"electrons_per_atom": 2.9, "centre_eV": -1.28, "lower_mark_eV": -3.3, "upper_mark_eV": -0.3}, "Bi 6s": {"electrons_per_atom": 1.6, "centre_eV": -12.0, "lower_mark_eV": -12.6, "upper_mark_eV": -9.1}, "Bi 6p": {"electrons_per_atom": 3.6, "centre_eV": -3.88, "lower_mark_eV": -5.6, "upper_mark_eV": -1.5}}, "states_at_the_fermi_level_per_eV_per_atom": 0.68, "mean_states_per_eV_per_atom_in_ranges_from_the_fermi_level": {"−1.5 to 0 eV": 1.06, "−0.3 to 0 eV": 0.76, "0 to 0.3 eV": 0.9, "0 to 1.5 eV": 0.99}, "shares_at_the_fermi_level_percent": {"Ti 3d": 56, "Hf 5d": 32, "Bi 6p": 3, "Bi 6s": 1, "the rest": 8}, "states_at_the_fermi_level_per_eV_per_atom_of_its_element": {"Hf 5d": 0.65, "Ti 3d": 0.86, "Bi 6s": 0.015, "Bi 6p": 0.095}}, "ground_state": {"method": "r²SCAN", "program": "our DFT code", "energy_above_hull_meV_per_atom": 88, "magnetic_order": "antiferromagnetic"}, "notes_on_the_results": {"notes": ["Within 1.5 eV of the Fermi level the density of states, per eV and atom and averaged over about 0.1 eV, is highest (1.41) at −0.75 eV. It stays above half of that from −2.08 to −0.12 eV, which reaches beyond those 1.5 eV. Within 1.5 eV of the Fermi level it is lowest (0.66) at −0.05 eV."]}, "run_times": {"this_property": ["Our DFT code, r²SCAN single point with density of states (18 atoms, 160 k-points, 882-point k-mesh for the density of states, spin-polarised): 9.6 min on 16 vCPUs (Intel Xeon)."]}}